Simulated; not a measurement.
{"formula": "SrPd2CuGa4", "space_group": "R-3m", "property": "electric field gradients and quadrupole couplings", "method": {"name": "r²SCAN", "program": "our DFT code", "known_error": "In our tests on 74 crystals, 83 quadrupole couplings of various elements lay typically 10% from the measured ones, and within 25% four times in five, though small ones can be far off."}, "notes": ["The gradients are for atoms at rest. Vzz is the tensor's principal value of largest size. A coupling is the size of eQVzz/h, for the isotope's tabulated quadrupole moment Q (Stone, IAEA, INDC(NDS)-0833, 2021). A site's number counts its element's sites in the structure's order.", "The gradient at Pd is what is left of large parts that cancel. In our repeats of gradients over 0.3 × 10²¹ V/m² that passed our other checks, our DFT code's and VASP's sizes differed by over a quarter at 3 of 36 sites of Pd and 12 of 55 of Pt."], "caution": "Some of these results are doubtful; see the notes after them.", "structure": {"cell": {"a": 4.265, "c": 27.839}, "sites": [["Sr", "3a", 0, 0, 0], ["Pd", "6c", 0, 0, 0.2288], ["Cu", "3b", 0, 0, 0.5], ["Ga", "6c", 0, 0, 0.1329], ["Ga", "6c", 0, 0, 0.408]], "relaxed_in": "r²SCAN", "starting_structure": "a calculated one from the Alexandria database"}, "values": {"sites": {"Sr": {"Vzz_1e21_V_per_m2": 0.85, "asymmetry": 0.0, "isotope": "87Sr", "quadrupole_coupling_size_MHz": 6.26, "highest_NQR_line_MHz": 1.04}, "Pd": {"Vzz_1e21_V_per_m2": 1.61, "asymmetry": 0.0, "isotope": "105Pd", "quadrupole_coupling_size_MHz": 25.6, "highest_NQR_line_MHz": 7.69}, "Cu": {"Vzz_1e21_V_per_m2": -0.96, "asymmetry": 0.0, "Vzz_axis": "along c (towards a neighbouring Ga)", "isotope": "63Cu", "quadrupole_coupling_size_MHz": 5.13, "highest_NQR_line_MHz": 2.57}, "Ga1": {"Vzz_1e21_V_per_m2": 4.4, "asymmetry": 0.0, "isotope": "69Ga", "quadrupole_coupling_size_MHz": 18.2, "highest_NQR_line_MHz": 9.1}, "Ga2": {"Vzz_1e21_V_per_m2": -1.11, "asymmetry": 0.0, "isotope": "69Ga", "quadrupole_coupling_size_MHz": 4.61, "highest_NQR_line_MHz": 2.3}}}, "ground_state": {"method": "r²SCAN", "program": "our DFT code", "energy_above_hull_meV_per_atom": 97, "magnetic_order": "none"}, "notes_on_the_results": {"notes": ["At Cu, a coarser mesh of k-points changes the gradient by 10%.", "By Löwdin's projections, Cu's d orbitals hold 9.72 electrons, and dxy + dx²−y² − (dxz + dyz)/2 − dz² is +0.01, with z along the axis of Vzz. These counts move charge from anions to cations, so they compare only between sites with like neighbours, and to about 0.03 electron. A positive imbalance makes Vzz more positive, but uneven p orbitals, which aren't counted, often outweigh it.", "At Sr, Pd, Ga1 and Ga2, a coarser mesh of k-points may change the gradient by up to a quarter, or by 0.04 × 10²¹ V/m² where it is small."]}, "run_times": {"this_property": ["Our DFT code, r²SCAN single point with electric field gradients (8 atoms, 3,267 k-points): 17 s on 16 vCPUs (AMD EPYC).", "Our DFT code, r²SCAN single point with electric field gradients (8 atoms, 1,350 k-points): 24 s on 4 vCPUs (AMD EPYC).", "Our DFT code, r²SCAN single point (8 atoms, 722 k-points): 25 s on 4 vCPUs (AMD EPYC).", "Together these used 7.8 vCPU-minutes."]}}